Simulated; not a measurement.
{"formula": "ScFe2C2", "space_group": "Fddd", "property": "electric field gradients and quadrupole couplings", "method": {"name": "r²SCAN", "program": "dft", "known_error": "In our tests on 74 crystals, none a known magnet or with a U, 83 quadrupole couplings lay typically 10% from the measured ones, but small ones can be far off, and in four salts with nearly degenerate d orbitals Fe's Mössbauer splittings were mostly 1.6 to 3 times too large."}, "notes": ["The gradients are for atoms at rest. Vzz is the tensor's principal value of largest size. A coupling is the size of eQVzz/h, for the isotope's tabulated quadrupole moment Q (Stone, IAEA, INDC(NDS)-0833, 2021).", "The gradients are those of the magnetic state, whose order, uneven filling of the orbitals or slight distortion can give a site a gradient or an asymmetry that the structure's symmetry forbids. Where it makes a site's atoms differ, the largest is given. An NQR line leaves out the hyperfine field of that order, which would split it.", "The remaining notes are on the crystal's structure and ground state.", "r²SCAN puts the magnetic metals Cr, Fe and Co too low in energy beside many of their compounds, so one that has been made can seem unstable, most of all where that element is among its competing phases."], "caution": "Some of these results are doubtful; see the notes after them.", "values": {"sites": {"Sc": {"Vzz_1e21_V_per_m2": -4.93, "asymmetry": 0.03, "Vzz_axis": "along b (towards a neighbouring C)", "isotope": "45Sc", "quadrupole_coupling_size_MHz": 26.2, "highest_NQR_line_MHz": 5.61}, "Fe": {"Vzz_1e21_V_per_m2": 2.59, "asymmetry": 0.39}, "C": {"Vzz_1e21_V_per_m2": -1.91, "asymmetry": 0.75}}}, "structure": {"origin_choice": 2, "cell": {"a": 6.011, "b": 8.016, "c": 8.549}, "sites": [["Sc", "8a", 0.125, 0.125, 0.125], ["Fe", "16g", 0.125, 0.125, 0.4876], ["C", "16f", 0.125, 0.428, 0.125]], "relaxed_in": "r²SCAN", "starting_structure": "a calculated one from the Alexandria database"}, "ground_state": {"method": "r²SCAN", "program": "dft", "energy_above_hull_meV_per_atom": 124, "magnetic_order": "ferromagnetic", "kind_of_order_is_decided_in_this_method": false}, "notes_on_the_results": {"notes": ["At Fe and C, a coarser mesh of k-points may change the gradient by up to a quarter, or by 0.04 × 10²¹ V/m² where it is small.", "The remaining notes are on the crystal's structure and ground state.", "The magnetic order is undecided, since the lowest states are too close to rank with confidence. DFT often gives a metal weak moments that the real one lacks, so this one's may not be real."]}, "run_times": {"this_property": ["r²SCAN single point with electric field gradients, 2 runs (10 atoms, spin-polarised): 52 s (13×13×13 k-mesh) and 1.7 min (16×16×16 k-mesh) on 16 vCPUs (AMD EPYC)."]}}